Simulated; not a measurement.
{"formula": "SrLa4Pd4", "space_group": "I4/m", "property": "orbital make-up of the electronic states", "method": {"name": "r²SCAN, with Löwdin's projections of the states", "program": "our DFT code", "known_error": "In our tests on 61 crystals, our DFT code and VASP agreed within 0.05 eV on a centre and 1 point on a share nine times in ten, but another choice of orbitals often changes a share by 10 to 60% of itself, and typically moves a centre by 0.1 eV, or by 0.3 for an early metal's d and 0.7 for a metal's p."}, "notes": ["Our DFT code projects the states on free atoms' orbitals, made orthogonal by Löwdin's method, and our own script averages over energy, so counts and shares are approximate.", "A shell's centre is the mean energy of the middle 80% of its filled states, over all its element's atoms, and its marks are the means around their 10% and 90% points. Its count includes its share of the bonds, so a formally empty shell has one too.", "Energies are from the Fermi level, and states are counted down to −12 eV, or −17 for La 5d. A shell may have gaps between its marks, so its centre is a mean and needn't be a level. Weight in a distant band can pull a mark far out, and the centre too.", "Densities of states are of both spins, and are converged to about 5%, except beside narrow peaks and in dips. Those at the Fermi level are averaged over about 0.1 eV, so beside a steep edge they take in its tail.", "The rest of the states lies in shells that aren't named, such as most elements' outer s, or in no orbital, as between the atoms. Most metals' empty p shells aren't projected on, so their neighbours' counts and shares take in part of that weight.", "The empty d shell of Sr is projected on for the shares, and not for the counts.", "The d shells of Sr and La are wide enough to take in part of the neighbours' states, so their weight in the filled states and at the Fermi level can be too high.", "The f shell of La is empty in the free atom, so its count is mixed in from other states, and its weight in the filled states and at the Fermi level depends much on the projection."], "structure": {"cell": {"a": 9.726, "c": 5.94}, "sites": [["Sr", "2a", 0, 0, 0], ["La", "8h", 0.1792, 0.3885, 0], ["Pd", "8h", 0.112, 0.6914, 0]], "relaxed_in": "r²SCAN", "starting_structure": "a calculated one from the Alexandria database"}, "values": {"filled_shells": {"La 5d": {"electrons_per_atom": 2.0, "centre_eV": -2.12, "lower_mark_eV": -4.0, "upper_mark_eV": -0.3}, "La 4f": {"electrons_per_atom": 0.2, "centre_eV": -2.45, "lower_mark_eV": -3.8, "upper_mark_eV": -0.2}, "Pd 4d": {"electrons_per_atom": 9.3, "centre_eV": -3.61, "lower_mark_eV": -4.1, "upper_mark_eV": -3.3}}, "states_at_the_fermi_level_per_eV_per_atom": 0.62, "mean_states_per_eV_per_atom_in_ranges_from_the_fermi_level": {"−1.5 to 0 eV": 0.45, "−0.3 to 0 eV": 0.56, "0 to 0.3 eV": 0.75, "0 to 1.5 eV": 1.38}, "shares_at_the_fermi_level_percent": {"La 5d": 56, "Sr 4d": 8, "La 4f": 7, "Pd 4d": 4, "the rest": 26}, "states_at_the_fermi_level_per_eV_per_atom_of_its_element": {"Sr 4d": 0.43, "La 5d": 0.79, "La 4f": 0.093, "Pd 4d": 0.053}}, "ground_state": {"method": "r²SCAN", "program": "our DFT code", "energy_above_hull_meV_per_atom": 78, "magnetic_order": "none"}, "notes_on_the_results": {"notes": ["Within 1.5 eV of the Fermi level the density of states, per eV and atom and averaged over about 0.1 eV, is highest (2.07) at +1.00 eV. Within 1.5 eV of the Fermi level it is lowest (0.21) at the lower end of that range."]}, "run_times": {"this_property": ["Our DFT code, r²SCAN single point with density of states, 2 runs (9 atoms, 7×7×7 k-mesh, 13×13×13 k-mesh for the density of states): 27 to 48 s each on 16 vCPUs.", "Of these, the runs added for the analysis of the shells (methods run: r²SCAN) used 7.2 vCPU-minutes.", "Of these, the runs added for the analysis of the Fermi level (methods run: r²SCAN) used 13 vCPU-minutes.", "A calculation may also rest on runs that weren't added for it."]}}